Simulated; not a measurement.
{"formula": "TaPd2", "space_group": "Immm", "property": "plasma frequency and Fermi velocity", "method": {"name": "r²SCAN", "program": "The DFT code and BoltzTraP2 26.3.1", "known_error": "In our tests on 28 metals, its plasma frequencies missed the measured ones by 13% in the median and were mostly too high, most of all in the magnets Fe and FeSn, at 1.7 and 2.6 times the measured."}, "notes": ["BoltzTraP2 interpolated the bands from 711 irreducible k-points. The sums over the Fermi surface are at 300 K, without spin–orbit coupling. The plasma frequency is Drude's, unscreened. All electrons are taken to have one mean free path λ, which isn't calculated. Correlations that make electrons heavier are left out."], "caution": "The crystal's structure or ground state is in some doubt; see the notes after the results.", "structure": {"cell": {"a": 2.881, "b": 3.83, "c": 8.447}, "sites": [["Ta", "2a", 0, 0, 0], ["Pd", "4i", 0, 0, 0.335]], "relaxed_in": "r²SCAN", "starting_structure": "a measured one from the Crystallography Open Database"}, "values": {"plasma_frequency_eV": 5.56, "rms_fermi_velocity_1e5_m_per_s": 5.65, "resistivity_times_mean_free_path_1e-16_ohm_m2": 9.53, "lowest_plasma_frequency_eV": 3.81, "highest_plasma_frequency_eV": 6.45, "resistivity_times_mean_free_path_along_best_axis_1e-16_ohm_m2": 7.19, "resistivity_times_mean_free_path_along_worst_axis_1e-16_ohm_m2": 19.2}, "ground_state": {"method": "r²SCAN", "program": "dft", "energy_above_hull_meV_per_atom": 0, "magnetic_order": "none"}, "notes_on_the_results": {"notes": ["The plasma frequency is 6.45 eV along a, 6.05 along b and 3.81 along c, with a root mean square of 5.56.", "The resistivity times λ is 7.19 × 10⁻¹⁶ Ω m² along a, 8.10 along b and 19.2 along c, with a harmonic mean of 9.53.", "The remaining notes are on the crystal's structure and ground state.", "Learned potentials relaxed some other structures of this formula and put them higher, and DFT didn't calculate them, so one may still be lower."]}, "run_times": {"this_property": ["r²SCAN single point with band energies, 3 runs (3 atoms, 960 k-points): from 6 s (bands at 320 k-points) to 12 s (bands at 711 k-points) on 4 vCPUs (AMD EPYC), summing to 26 s.", "BoltzTraP2, band interpolation and Boltzmann transport, 2 runs (3 atoms, 4 bands): 8 s (249 irreducible k-points) and 11 s (711 irreducible k-points) on 4 vCPUs (AMD EPYC).", "Together these used 3.0 vCPU-minutes."]}}